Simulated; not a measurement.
{"material": "Fm-3m HfN(100) on P6₃/mmc AuSn(10-11)", "family": "joints between two conductors", "design": {"substrate": "AuSn", "film": "HfN", "fit": 1}, "method": "One abrupt interface between two stoichiometric slabs in vacuum, at 0 K, with the film strained to the substrate. Indices are on the axes of each space group's standard setting. Each crystal was relaxed beforehand in r²SCAN+rVV10 in VASP. The learned potential PET-MAD ranked its faces and endings, and with D3 chose the arrangement, and but for magnetic metals and some other magnets set the film's thinning and inner displacements and each slab's far face, which DFT holds as they are. r²SCAN+rVV10 in our DFT code (PAW, 480 eV, dipole correction) relaxed up to 6 Å on each side of the interface, and the same atoms of each slab alone, for up to three pairs of endings. The values are those of the pair with the highest work of separation less the cost of its two cuts, which is the potential's less what the bare slabs gain in DFT.", "check_against_measurements": {"summary": "The works were compared with published values for 30 pairs. The 6 pairs of solid elements, whose values rest on estimated surface energies, were 0.27 J/m² off (root mean square), but the 24 of a metal on a carbide, nitride or boride, mostly measured as liquid drops and then raised by 28% (the median by which the solid metals' calculated surface energies exceed their liquids' measured surface tensions), were 1.3 J/m² too high on average, and their differences hardly beat predicting none (1.15 against 1.26 J/m²). The work functions of 41 faces, nearly all of elements, were 0.31 eV off, and 0.11 eV too low on average. Works between other compounds, and the distance, are unchecked. About a fifth of the library was added after this comparison: most of its magnets, ordered alloys and semimetals, every crystal of over 24 atoms, and those with Pr, Nd or a noble gas.", "properties": {"work of separation": {"bar": "missed, with an error in a change of 1.18 J/m², against a bar of 0.45 and 1.44 for predicting no change", "least_change_taken_as_resolved": "1.45 J/m²"}, "contact potential": {"bar": "missed, with an error in a change of 0.41 eV, against a bar of 0.30 and 0.82 for predicting no change", "least_change_taken_as_resolved": "0.45 eV"}}}, "warnings": ["Nothing tests how far the two crystals would react in time, or whether this interface could be grown. Other faces, endings or oxygen contents can give very different values."], "substrate": {"formula": "AuSn", "space_group": "P6_3/mmc", "lattice_lengths_A": [4.334, 4.334, 5.586], "face": "(10-11)", "cells_in_the_ending": 1, "outer_planes_before_relaxing": "Au, AuSn at 1.4 Å, Sn at 1.8 Å", "on_the_relaxed_bare_face": "each element's outermost atom lies at a depth of 0.0 Å for Au and 0.6 Å for Sn", "bare_work_function_eV": 4.65}, "film": {"formula": "HfN", "space_group": "Fm-3m", "lattice_lengths_A": [4.514, 4.514, 4.514], "face": "(100)", "cells_in_the_ending": 1, "outer_planes_before_relaxing": "HfN, HfN at 2.3 Å", "on_the_relaxed_bare_face": "each element's outermost atom lies at a depth of 0.0 Å for N and 0.2 Å for Hf", "note": "The lattice lengths are the unstrained crystal's, and the bare levels the strained film's.", "bare_work_function_eV": 2.35}, "fit": "3 cells of HfN(100) on 1 of AuSn(10-11), with [001] along [1-210], in 29.2 Å² and 52 atoms; the film is strained by −0.6% and −4.0% in the plane and +0.9% along its normal", "values": {"work_of_separation_J_per_m2": 2.25, "shortest_distance_across_A": 2.44, "contact_potential_eV": -2.3}, "standard_errors": {}, "definitions": {"work_of_separation_J_per_m2": "The energy to part the interface into two relaxed slabs, with the film still strained.", "shortest_distance_across_A": "The shortest distance between an atom of the substrate and one of the film.", "contact_potential_eV": "The film's work function less the substrate's, on the bare faces that join."}, "search": ["the learned potential PET-MAD, with D3's dispersion, relaxed 32 placings of 2 pairs of endings, and has a work of separation of 1.95 J/m² for this one", "AuSn ends, before relaxing and in one cell of its face, in Au, AuSn at 1.4 Å, Sn at 1.8 Å", "HfN ends, before relaxing and in one cell of its face, in HfN, HfN at 2.3 Å"], "other_endings": ["in the same DFT with AuSn ending in AuSn, Sn at 0.5 Å, Au at 1.8 Å, which ranks 0.18 J/m² behind: contact potential −2.05 eV and work of separation 2.08 J/m², with a bare work function of 4.40 eV for AuSn and Hf–Au nearest across (its joined cell's furthest atom, of Sn, moved 0.40 Å)"], "bonding": "shortest distance across 2.44 Å (N–Au, the film's atom first); contacts within 1.17 times their covalent radii and 0.7 Å of both atoms' shortest: Hf–Au 13.7 per nm² at 2.84–3.04 Å, Hf–Sn 6.9 per nm² at 3.15–3.60 Å", "structure": {"cell_A": [[4.334, 0.0, 0.0], [-2.167, 6.73, 0.0], [0.0, 0.0, 38.4]], "symbols": "Sn Au Sn Au Sn Au Sn Au Sn Au Sn Au Sn Au Sn Au Hf N Hf N Hf N Hf N Hf N Hf N Hf N Hf N Hf N Hf N Hf N Hf N Hf N Hf N Hf N Hf N Hf N Hf N", "substrate_atoms": 16, "positions_from_the_learned_potential_A": [[2.17, 1.29, 7.01], [0.01, 3.18, 7.32], [2.18, 4.81, 7.39], [0.0, 0.57, 8.74], [0.0, 3.06, 10.12], [2.17, 4.9, 10.3], [2.17, 0.04, 10.51], [2.17, 2.54, 11.88], [2.18, 5.1, 13.14], [2.17, 0.21, 13.4], [0.0, 2.05, 13.71], [0.01, 4.57, 14.88], [2.18, 0.58, 16.17], [0.01, 2.45, 16.77], [2.18, 4.11, 16.67], [2.19, 6.58, 17.65], [0.02, 0.11, 31.16], [2.19, 0.11, 31.39], [2.18, 0.11, 28.99], [0.02, 0.11, 29.0], [0.02, 0.11, 26.72], [2.18, 0.11, 26.72], [2.18, 0.11, 24.42], [0.02, 0.1, 24.5], [0.01, 0.11, 22.23], [2.18, 0.1, 22.07], [2.18, 0.09, 19.81], [0.02, 0.14, 20.06], [0.02, 4.59, 31.16], [2.19, 4.59, 31.39], [2.18, 4.59, 28.99], [0.02, 4.59, 29.0], [0.02, 4.59, 26.72], [2.18, 4.59, 26.72], [2.18, 4.59, 24.42], [0.02, 4.59, 24.48], [0.01, 4.58, 22.19], [2.18, 4.59, 22.07], [2.18, 4.58, 19.8], [0.02, 4.58, 19.95], [2.19, 2.35, 31.16], [0.02, 2.35, 31.39], [0.02, 2.35, 28.99], [2.18, 2.35, 29.0], [2.18, 2.35, 26.72], [0.02, 2.35, 26.72], [0.02, 2.35, 24.42], [2.18, 2.35, 24.48], [2.18, 2.35, 22.18], [0.02, 2.35, 22.05], [0.02, 2.36, 19.67], [2.18, 2.33, 19.93]], "relaxed_positions_A": [[2.17, 1.29, 7.01], [0.01, 3.18, 7.32], [2.18, 4.81, 7.39], [0.0, 0.57, 8.74], [0.0, 3.06, 10.12], [2.17, 4.9, 10.3], [2.17, 0.04, 10.51], [2.17, 2.54, 11.88], [2.18, 5.11, 13.13], [2.18, 0.22, 13.42], [0.01, 2.04, 13.67], [0.02, 4.56, 14.88], [2.19, 0.58, 16.21], [0.02, 2.48, 16.85], [2.18, 4.12, 16.68], [2.19, 6.6, 17.66], [0.02, 0.1, 31.21], [2.19, 0.1, 31.44], [2.18, 0.1, 29.03], [0.02, 0.1, 29.04], [0.02, 0.1, 26.76], [2.19, 0.1, 26.76], [2.19, 0.1, 24.42], [0.02, 0.1, 24.56], [0.02, 0.11, 22.24], [2.18, 0.1, 22.05], [2.19, 0.09, 19.78], [0.02, 0.13, 20.09], [0.02, 4.59, 31.21], [2.19, 4.59, 31.44], [2.18, 4.59, 29.03], [0.02, 4.59, 29.04], [0.02, 4.59, 26.76], [2.19, 4.59, 26.76], [2.18, 4.59, 24.41], [0.02, 4.59, 24.54], [0.02, 4.58, 22.21], [2.19, 4.58, 22.05], [2.19, 4.58, 19.79], [0.02, 4.58, 19.96], [2.19, 2.35, 31.21], [0.02, 2.35, 31.44], [0.02, 2.35, 29.03], [2.19, 2.35, 29.04], [2.19, 2.35, 26.76], [0.02, 2.35, 26.76], [0.02, 2.35, 24.42], [2.18, 2.35, 24.54], [2.18, 2.34, 22.2], [0.02, 2.35, 22.05], [0.02, 2.36, 19.69], [2.19, 2.32, 19.95]], "largest_force_eV_per_A": 0.02}, "run_times": ["structure search with the learned potential PET-MAD and D3 (52 atoms): 143 s on 16 vCPUs (AMD EPYC).", "r²SCAN+rVV10 relaxation of a slab in our DFT code, 4 runs (16 to 52 atoms): 28 to 139 s each on 16 vCPUs (AMD EPYC).", "r²SCAN+rVV10 single point of a slab in our DFT code, 4 runs (16 to 52 atoms): 16 to 146 s each on 16 vCPUs (AMD EPYC).", "r²SCAN+rVV10 relaxation of a slab in our DFT code (36 atoms): 132 s on 16 vCPUs (AMD EPYC).", "r²SCAN+rVV10 single point of a slab in our DFT code (36 atoms): 147 s on 16 vCPUs (AMD EPYC)."]}